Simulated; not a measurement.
{"formula": "LaOF", "space_group": "P4/nmm", "property": "point defect", "of": {"defect": "O on F's site"}, "method": {"name": "DD-RSH-CAM supercell at one k-point, with the atoms held where r²SCAN left them after a search in PBEsol, and corrected for its size", "program": "VASP 6.6.1, with our DFT code for the band gap and the permittivities, and pydefect 0.10.1 for the correction", "known_error": "This sort of defect wasn't checked systematically, but donors' levels deeper than 0.1 eV were 0.4 eV from measured ones on average, and anion vacancies' 0.2 eV."}, "notes": ["Charges from +1 to −1 were calculated, in a supercell of 48 atoms whose images lie 10.0 Å apart. There, at one mean-value k-point, away from Γ, VASP relaxed seven defect structures with PBEsol, and then, with r²SCAN, the best at each charge that the defect held. A relaxation stops, often at its first step in the second functional, once it is predicted to gain under 4 meV more in the first or 8 meV in the second, and that gain is counted. One that runs out of steps may have up to 50 meV left. The size correction (after Kumagai and Oba) uses a static permittivity of 11.1 to 15.7 by axis.", "Only the nearest neighbours are listed, so longer bonds may be left out.", "In our tests on nine oxides of Zn, Cd or main-group metals, DD-RSH-CAM's gap was always wider than the measured one, by 0.7 eV on average. So this gap may be too wide, and levels may lie nearer one edge or both than is given.", "The remaining notes are on the crystal's structure and ground state.", "The gap in r²SCAN is typically 20 to 30% too narrow, by our tests."], "caution": "Some of these results are doubtful; see the notes after them.", "structure": {"origin_choice": 2, "cell": {"a": 4.076, "c": 5.827}, "sites": [["La", "2c", 0.25, 0.25, 0.2156], ["O", "2a", 0.75, 0.25, 0], ["F", "2b", 0.75, 0.25, 0.5]], "relaxed_in": "r²SCAN", "starting_structure": "a calculated one from the Materials Project"}, "values": {"host_band_gap_eV": 8.06, "stable_charges": [0, -1], "further_charges_may_be_stable": true, "transition_levels": [{"charges": "0/-1", "above_valence_band_eV": 2.5, "below_conduction_band_eV": 5.56}]}, "ground_state": {"method": "r²SCAN", "program": "our DFT code", "energy_above_hull_meV_per_atom": 0, "magnetic_order": "none"}, "notes_on_the_results": {"notes": ["VASP then ran DD-RSH-CAM on three of the defect's structures and on the perfect cell, with the atoms held. Those are the states that were stable in r²SCAN or might become so, and the hybrid hasn't tested any other charge. The valence-band top is the perfect cell's highest level, moved by r²SCAN's step from its k-point to the true top, and the gap of 8.1 eV is DD-RSH-CAM's by our DFT code. DD-RSH-CAM's share of exact exchange falls from 100% at short range to 30% at long range, which is the inverse of the crystal's electronic permittivity, and is half way between at 0.3 Å.", "As the Fermi level rises through the gap, the defect's charge goes from 0 to −1. (0/−1) lies 2.50 eV above the valence-band top and 5.56 eV below the conduction-band bottom. No positive state was found to be stable in the gap (but no starting structure put a second hole into the first one's distortion).", "Counting from the valence-band top, the study from r²SCAN's energies, in HSE06's gap of 6.4 eV, has (0/−1) at 1.40 eV. That puts (0/−1) 4.96 eV below HSE06's conduction-band bottom. That study's energy at a charge of 0 isn't plain r²SCAN's, whose self-interaction tends to spread a carrier. The trapped hole's energy is taken from its orbital, as calculated in the same structure without that carrier.", "At a charge of −1, it has 4 La at 2.49 Å, 2 O at 2.96 Å and 4 F at 2.96 Å, where F had 4 La at 2.63 Å, 4 F at 2.88 Å and 2 O at 2.91 Å. At a charge of 0, with one unpaired electron and 88% of the atoms' spin on one O, it has 4 La at 2.61 to 2.64 Å, 2 O at 2.80 to 2.86 Å and 4 F at 2.94 Å, where F had 4 La at 2.63 Å, 4 F at 2.88 Å and 2 O at 2.91 Å.", "At a charge of +1, DD-RSH-CAM leaves a force of 1.2 eV/Å, net of any in the perfect cell, on an atom of a localised state that misses being stable by 0.11 eV, so that state might gain up to some tenths of an eV by relaxing. With self-interaction taken out, the study in r²SCAN traps a hole 1.40 eV from the valence-band top, at a charge of 0. Methods can differ by half an eV or more on such a carrier, even on one structure.", "Much of the conduction-band bottom lies on La, whose 4f levels r²SCAN misplaces, so the defect's levels are less sure than usual."]}, "run_times": {"this_property": ["Our DFT code, r²SCAN DFPT permittivity and Born charges with their ground state (6 atoms, 96 k-points, further k-points of its own for the field's response): 10 s on 4 vCPUs (Intel Xeon).", "Our DFT code, RPA@r²SCAN dielectric matrix at one q-point with its ground state (6 atoms, 4 k-points, 869 empty bands, 150 eV screening cutoff): 10 s on 4 vCPUs (AMD EPYC).", "Our DFT code, DD-RSH-CAM single point (6 atoms, 64 k-points): 12 s on 16 vCPUs (AMD EPYC).", "Our DFT code, DD-RSH-CAM's screened stand-in single point with band energies (6 atoms, 64 k-points, bands at 4 k-points): 28 s on 16 vCPUs (AMD EPYC).", "Our DFT code, r²SCAN single point (6 atoms, 96 k-points): 8 s on 4 vCPUs (Intel Xeon).", "Our DFT code, HSE06 single point with band energies (6 atoms, 64 k-points, bands at 4 k-points): 23 s on 16 vCPUs (AMD EPYC).", "Our DFT code, r²SCAN single point with band energies (6 atoms, 245 k-points, bands at 4 k-points): 9 s on 4 vCPUs (Intel Xeon).", "Our DFT code, r²SCAN DFPT Γ-point phonons, permittivity and Born charges with their ground state (6 atoms, 96 k-points, further k-points of its own for the field's response): 34 s on 4 vCPUs (Intel Xeon).", "pydefect, finite-size charge corrections, 14 runs: 2 to 3 s each on 4 vCPUs, summing to 34 s.", "Its runs, timed or not, include those on the perfect crystal, and the semilocal search for the defect's structures."]}}